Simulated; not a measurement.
{"formula": "Ba2Fe4CP3", "space_group": "Amm2", "property": "altermagnetism and spin splitting", "method": {"name": "r²SCAN", "program": "dft", "known_error": "Its classing of a given order agreed with a second analysis for all 137 antiferromagnets in our tests, so it is as sure as the calculated order and structure."}, "notes": ["The remaining notes are on the crystal's structure and ground state.", "r²SCAN puts the magnetic metals Cr, Fe and Co too low in energy beside many of their compounds, so one that has been made can seem unstable, most of all where that element is among its competing phases.", "r²SCAN can give a metal moments that are too large, or that the real one lacks, and can choose the wrong order."], "values": {"is_altermagnet": false, "largest_spin_moment_within_a_sphere_μB": 2.11, "best_other_order_less_best_altermagnet_meV_per_magnetic_atom": -49}, "structure": {"cell": {"a": 5.304, "b": 5.394, "c": 12.479}, "sites": [["Ba", "2a", 0, 0, 0], ["Ba", "2b", 0.5, 0, 0.5024], ["Fe", "8f", 0.2388, 0.2412, 0.7419], ["C", "2a", 0, 0, 0.683], ["P", "2a", 0, 0, 0.3474], ["P", "2b", 0.5, 0, 0.1492], ["P", "2b", 0.5, 0, 0.8397]], "relaxed_in": "r²SCAN", "starting_structure": "a calculated one, made by putting other elements into a structure from the Materials Project or the Crystallography Open Database and relaxing it with the learned potential PET-OMat"}, "ground_state": {"method": "r²SCAN", "program": "dft", "energy_above_hull_meV_per_atom": 104, "magnetic_order": "antiferromagnetic"}, "notes_on_the_results": {"notes": ["In the calculated order, spins are opposed in all of the Fe–Fe pairs at 2.53 Å and in all at 2.60 Å. The real crystal's pattern can be another.", "It isn't an altermagnet, since a translation takes one spin's atoms to the other's, which makes the two spins' bands the same at every k-point. Of the orders that were searched, the best altermagnet lies 49 meV per Fe higher."]}}